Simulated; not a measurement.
{"formula": "CuAu6Zn2", "space_group": "C2/m", "property": "optical response and colour of a metal", "method": {"name": "r²SCAN", "program": "dft", "known_error": "In our tests on 21 metals, its reflectance near 633 nm missed the measured one by 4 percentage points in the median, but by 19 to 28 in copper, TiN and AuAl₂, and in an earlier test by 38 in VN."}, "notes": ["The spectrum is that of independent particles, without local fields or spin–orbit coupling. The free electrons' damping isn't calculated, but taken as 0.1 eV. The transitions between bands are smeared by 0.1 eV, and their lifetimes, which would smooth peaks and dips, are left out.", "A reflectance is a flat surface's at normal incidence, and the colour is that of its mirror reflection in daylight. They and ε are means over polarisations. The film is free-standing and has that mean ε, and the sunlight is AM1.5G. The sphere is far smaller than the wavelength, and a value for a range is a mean over photon energy.", "r²SCAN puts the filled d bands of Au too high, so any transitions from them begin too low, in a true metal by some tenths of an eV.", "The lowest plasmon is taken as the first energy at which ε₁ rises through zero with an ε₂ under 2, or under 5 if that zero is sharp."], "structure": {"cell": {"a": 8.766, "b": 4.083, "c": 8.447, "beta": 106.21}, "sites": [["Cu", "2a", 0, 0, 0], ["Au", "4i", -0.0006, 0, 0.3134], ["Au", "4i", 0.3329, 0, 0.4393], ["Au", "4i", 0.3438, 0, 0.0912], ["Zn", "4i", 0.3272, 0, 0.7709]], "relaxed_in": "r²SCAN", "starting_structure": "a calculated one from the Alexandria database"}, "values": {"unscreened_plasma_energy_of_free_electrons_eV": 7.69, "least_unscreened_plasma_energy_over_polarisations_eV": 7.02, "polarisation_of_plasmon_and_onset": "in the direction in which the crystal conducts best", "lowest_plasmon_eV": null, "interband_onset_eV": null, "reflectance_percent": {"450 nm": 50, "550 nm": 71, "633 nm": 87, "650 nm": 88}, "permittivity_at_633_nm": {"ε1": -15, "ε2": 5.0}, "interband_ε2": {"0.5 eV": 74, "0.75 eV": 50, "1 eV": 33, "1.25 eV": 18, "1.5 eV": 8.9, "2 eV": 4.1, "3 eV": 8.4, "5 eV": 4.7}, "plasmonic_quality_−ε1/ε2_at_633_nm": 3.1, "colour_CIELAB": {"L*": 88, "a*": 7, "b*": 19, "C*": 20}, "sunlight_absorbed_by_an_opaque_piece_percent": 20, "daylight_through_a_10_nm_film_percent": 48, "width_of_hyperbolic_range_eV": 0.0, "absorption_of_a_small_sphere_in_water_um2_per_um3": {"400 to 700 nm": 27, "700 to 1350 nm": 1.3}, "mean_interband_ε2_from_800_to_2500_nm": 34}, "ground_state": {"method": "r²SCAN", "program": "dft", "energy_above_hull_meV_per_atom": 11, "magnetic_order": "none"}, "notes_on_the_results": {"notes": ["The free electrons' plasma energy is 7.69 eV (8.3 at 8° from a, 7.7 along b and 7.0 nearly perpendicular to the ab plane). The plasmon is given for light polarised in the direction in which the crystal conducts best. That polarisation's ε₁ first rises through zero at 5.77 eV, but with an ε₂ of 4.3 that is too damped to count as a plasmon. With such a loss a zero counts only if its width is under a fifth of its energy, and this one's width is 5.50 eV. That polarisation has no plasmon up to 21 eV.", "Up to 8 eV, the mean ε₂ of the transitions between bands has a local peak of 8.5 at 3.0 eV. For light polarised in the direction in which the crystal conducts best, the ε₂ of the transitions between bands is already over 1 at 0.3 eV, the lowest energy that is looked at, so no onset is given.", "At 633 nm, depending on the polarisation, the reflectance runs from 85 to 88%, a contrast of 3 points.", "The absorption of a small sphere of it in water has no strong, clear peak between 0.5 and 5 eV, but rises to 86 μm² per μm³ by 5 eV. The sphere's plasmon needs ε₁ near −3.5 and a small ε₂.", "From 5.73 eV to 6.39 eV, ε₁ is negative for one polarisation and positive for another. But to count as hyperbolic it has to be larger in size than ε₂ in both, and no such range is 0.05 eV wide. Within that stretch it comes nearest at 5.89 eV, where ε is −0.21 + 4.4i along b and 0.21 + 4.2i at 28° from a.", "The remaining notes are on the crystal's structure and ground state.", "Another structure of this formula, one from Alexandria in space group P4_2/mnm, lies 8 meV per atom below the crystal."]}, "run_times": {"this_property": ["r²SCAN single point with independent-particle optics (9 atoms, 480 k-points, 240-point k-mesh for the optics, 125 bands, k·p interpolation between the k-points): 60 s on 16 vCPUs (Intel Xeon)."]}}